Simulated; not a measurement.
{"formula": "MgZrN2", "space_group": "R-3m", "property": "point defect", "of": {"defect": "Zr vacancy"}, "method": {"name": "HSE06 supercell at one k-point, with the atoms held where r²SCAN left them after a search in PBEsol, and corrected for its size", "program": "VASP 6.6.1, with our DFT code for the band gap and the permittivities, and pydefect 0.10.1 for the correction"}, "notes": ["Charges from +2 to −4 were calculated, in a supercell of 60 atoms whose images lie 9.6 Å apart. There, at one mean-value k-point, away from Γ, VASP relaxed 29 defect structures with PBEsol, and then, with r²SCAN, the best at each charge that the defect held. A relaxation stops, often at its first step in the second functional, once it is predicted to gain under 4 meV more in the first or 8 meV in the second, and that gain is counted. One that runs out of steps may have up to 50 meV left. The size correction (after Kumagai and Oba) uses a static permittivity of 24 to 62 by axis.", "At a charge of −2 or above, the vacancy's holes can bond the anions around it in many ways. So further starting structures brought those anions together, or moved one towards the empty site. The most promising new structures, if any, were also relaxed in r²SCAN, and count where it finds them clearly lower. A still lower one isn't ruled out.", "Only the nearest neighbours are listed, so longer bonds may be left out.", "The remaining notes are on the crystal's structure and ground state.", "The gap in r²SCAN is typically 20 to 30% too narrow, by our tests."], "caution": "Some of these results are doubtful; see the notes after them.", "values": {"host_band_gap_eV": 2.04, "stable_charges": null, "transition_levels": [{"charges": "+2/-4", "above_valence_band_eV": null, "below_conduction_band_eV": null}]}, "structure": {"cell": {"a": 3.214, "c": 15.383}, "sites": [["Mg", "3a", 0, 0, 0], ["Zr", "3b", 0, 0, 0.5], ["N", "6c", 0, 0, 0.2461]], "relaxed_in": "r²SCAN", "starting_structure": "a calculated one from the Alexandria database"}, "ground_state": {"method": "r²SCAN", "program": "our DFT code", "energy_above_hull_meV_per_atom": 11, "magnetic_order": "none"}, "notes_on_the_results": {"notes": ["VASP then ran HSE06 on seven of the defect's structures and on the perfect cell, with the atoms held. Those are the states that were stable in r²SCAN or might become so, and the hybrid hasn't tested any other charge. The valence-band top is the perfect cell's highest level, moved by r²SCAN's step from its k-point to the true top, and the gap of 2.0 eV is HSE06's by our DFT code.", "As the Fermi level rises through the gap, the defect's charge seems to go from +2 to −4. (+2/−4) isn't settled: at a charge of −2, a further hole may well be held like the one before it, but this method can't show by how much. The charge of +2 may not be stable at all, since the state at a charge of −2 may lie lower.", "Counting from the valence-band top, the study from r²SCAN's energies, in the same gap, has (+2/−4) unsettled at 0.95 eV. Not all of that study's levels are settled.", "At a charge of −4, its 6 nearest N (at first 2.22 Å away) move about 0.15 Å outwards. At a charge of +2, one N atom nearby moves 1.9 Å, and then has 2 N at 1.33 Å.", "At a charge of +2, HSE06 leaves a force of 0.7 eV/Å, net of any in the perfect cell, on an atom, so that state might gain up to some tenths of an eV by relaxing.", "These further numbers aren't settled. By HSE06's own states, at +2, +1, 0, −1, −2, −3 and −4, (−2/−3) lies 0.87 eV inside the valence band, and (+2/−4) lies 0.98 eV above the valence-band top.", "The study in r²SCAN has these doubts, which the hybrid hasn't tested. With the Fermi level at the conduction-band bottom, Mg on Zr's site and a distant vacancy of Mg together cost 0.8 eV less, so there this vacancy may turn into such a pair.", "The remaining notes are on the crystal's structure and ground state.", "The crystal lies 11 meV per atom above another structure of this formula, one from the Materials Project in space group I4_1/amd."], "on_the_method": {"known_error": "This sort of defect wasn't checked systematically, but donors' levels deeper than 0.1 eV were 0.3 eV from measured ones on average, and anion vacancies' 0.5 eV."}}, "run_times": {"this_property": ["Our DFT code, r²SCAN single point (4 atoms, 196 k-points): 5 s on 4 vCPUs (AMD EPYC).", "Our DFT code, HSE06 single point with band energies (4 atoms, 432 k-points, bands at 2 k-points): 21 s on 16 vCPUs (AMD EPYC).", "Our DFT code, r²SCAN single point with band energies (4 atoms, 500 k-points, bands at 4 k-points): 5 s on 4 vCPUs (AMD EPYC).", "Our DFT code, r²SCAN DFPT Γ-point phonons, permittivity and Born charges with their ground state (4 atoms, 338 k-points, further k-points of its own for the field's response): 26 s on 4 vCPUs (AMD EPYC).", "pydefect, finite-size charge corrections, 36 runs: 2 to 4 s each on 4 vCPUs, summing to 90 s.", "Its runs, timed or not, include those on the perfect crystal, and the semilocal search for the defect's structures."]}}